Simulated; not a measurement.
{"material": "amorphous SiO₂/largely crystalline HfO₂ with an oxide layer of 75% P and 25% Ta", "family": "dipole layers between amorphous silica and largely crystalline hafnia", "design": {"dopant": "Ta", "codopant": "P", "share": 75}, "added_cations_1e14_per_cm2": {"P": 5.44, "Ta": 1.81}, "method": "Learned potentials made this structure. NEP89 quenched the two films, and PET-MAD relaxed them, and then, with every mass set to 25 u, melted the middle of the stack at 5000 K, held it at 3200 K for 4.5 ps, cooled it to 1400 K in 9 ps and then to 100 K, and relaxed it. r²SCAN at 500 eV (PAW, Γ point, dipole correction) then relaxed it for up to 12 steps, towards 0.12 eV/Å. Atoms tagged 0 stayed where the potentials put them, and those tagged 2 moved as one body. The undoped stacks' and crystalline oxides' values were calculated beforehand in the DFT code, with the same PAW files. A threshold shift is the vacuum step of a blank, which is the same stack with a layer of HfO₂, less this stack's. In trials with P alone, no chain of bonds joined the silica to the hafnia in 3 of 16 cells. The shift of such a cell is that of two separate faces with the oxide between them, and not of a bonded gate stack.", "check_against_measurements": "This method missed its check: for six elements, differences between mean shifts were 0.32 V off, where 0.25 was allowed and predicting no change gives 0.44. That supports a large change's direction, and not its size. The other quantities are unchecked.", "limits": "There is no silicon channel, gate metal or fixed charge, and the layer was put at the interface by hand. The potentials have no explicit long-range electrostatics. PET-MAD's energies favour large dipoles more than r²SCAN's do, so it probably exaggerates differences between layers. The slab's free faces can set its gap. The melt's height is fixed by an assumed volume for each oxide, which the added thickness mostly repeats.", "note": "This is one small glass. Its step scatters from glass to glass by 0.6 to 1.2 V, depending on the layer, so only the mean of many is a prediction. A state's shares are as the DFT code divides it among the atoms, and another division would give other shares.", "zero_of_the_shifts": "The blank only adds HfO₂ to HfO₂, which should shift nothing, yet its vacuum step lies 0.26 ± 0.05 V from that of the stack with no layer, for an unknown cause. So the zero of these shifts is unsure by about that much, and those from the blank were mostly more negative than the measured ones.", "r2SCAN": {"vacuum_step_hafnia_less_silica_eV": -0.648, "slab_gap_eV": 3.636, "highest_filled_state_shares": {"O": 0.93, "Si": 0.0, "Hf": 0.06, "P": 0.01, "Ta": 0.0}, "lowest_empty_state_shares": {"O": 0.35, "Si": 0.0, "Hf": 0.05, "P": 0.01, "Ta": 0.59}, "threshold_shift_V": -1.296, "largest_force_left_eV_per_angstrom": 0.104, "dopants": {"P": {"effective_coordination_number": 3.88, "oxygen_bond_angstrom": 1.538, "share_of_its_oxygens_on_Si": 0.29, "share_of_its_oxygens_on_Hf": 0.46}, "Ta": {"effective_coordination_number": 5.22, "oxygen_bond_angstrom": 1.974, "share_of_its_oxygens_on_Si": 0.0, "share_of_its_oxygens_on_Hf": 0.55}}, "Si_O_Si_bridges": 44, "oxygens_on_one_Si": 8, "O_O_bonds": 0}, "structure_from_the_learned_potentials": {"cell_angstrom": [10.5, 10.5, 30.0], "elements": "O O O O O Si Si O Si Si Si Si O O O O O O Si O O O Si O Si Si O Si Si O O O O O O Si O O O O Si O O O O Si Si Si O O O Si Si Si O O O O O O O Si O O O Si O O Si Si O O Hf Hf O Hf Hf O Hf O O O O O Hf O O O O Hf O O Hf Hf Hf Hf Hf O Hf O O Hf Hf O O O O O O O O Hf O O Hf O Hf O O O O O Hf O O Hf O O O O O Hf O O O O Hf O Hf O O O Hf O O O O P O P O O O O O Ta O O O P O O Ta O O P O O P O P O", "tags": "1110001010101101001111000100110001011100111010110101001111011100011100002121211222111211111221211111222121112222222222212111111221222111211212221111111111111111111111111111", "positions_angstrom": [[7.608, 0.448, 9.979], [1.279, 7.879, 9.583], [10.305, 8.53, 12.647], [3.056, 2.138, 5.205], [9.836, 2.84, 7.497], [6.588, 8.017, 8.454], [9.374, 8.46, 11.265], [6.633, 6.939, 7.25], [2.799, 8.245, 9.244], [5.746, 5.693, 6.762], [5.539, 3.83, 11.348], [9.728, 3.36, 5.943], [9.782, 9.578, 10.174], [2.818, 1.772, 13.748], [7.892, 8.933, 8.3], [1.775, 0.639, 11.658], [4.562, 0.267, 6.372], [6.863, 2.815, 7.438], [6.18, 6.714, 11.362], [1.021, 3.223, 11.201], [7.156, 3.78, 11.889], [6.472, 7.387, 9.922], [1.737, 2.535, 6.038], [1.404, 1.349, 7.115], [3.181, 6.99, 6.618], [0.488, 6.498, 9.836], [0.522, 5.616, 8.447], [4.098, 9.515, 7.239], [8.823, 1.277, 13.185], [3.592, 9.745, 12.959], [2.936, 9.624, 8.39], [5.341, 8.984, 8.128], [10.031, 4.957, 6.068], [9.795, 1.492, 11.939], [1.696, 6.51, 6.216], [0.67, 1.68, 11.115], [3.58, 8.399, 10.637], [10.119, 8.601, 15.225], [3.284, 7.019, 8.252], [5.412, 4.876, 8.123], [2.432, 0.357, 13.108], [0.58, 1.461, 9.56], [5.276, 5.41, 11.114], [1.871, 3.975, 6.807], [4.418, 3.378, 12.452], [6.883, 3.196, 5.843], [0.763, 4.519, 12.107], [3.244, 3.382, 13.666], [3.531, 8.483, 6.116], [1.881, 4.278, 13.269], [0.426, 2.668, 5.083], [4.479, 8.996, 11.828], [5.512, 3.273, 8.238], [0.095, 1.511, 8.07], [9.56, 7.053, 10.464], [7.888, 8.972, 11.728], [1.142, 5.735, 11.109], [7.61, 6.215, 12.02], [6.562, 4.777, 5.713], [5.506, 10.129, 11.288], [7.353, 0.954, 12.608], [8.673, 10.089, 9.091], [9.449, 0.382, 7.972], [4.343, 6.039, 6.038], [8.344, 2.953, 5.235], [7.078, 10.386, 11.405], [5.487, 3.037, 9.894], [5.386, 7.745, 12.336], [0.892, 5.282, 6.908], [4.426, 1.811, 5.996], [4.299, 2.592, 7.419], [5.72, 2.302, 5.148], [7.416, 1.751, 24.487], [0.285, 3.357, 20.427], [2.163, 0.608, 24.907], [0.298, 6.953, 20.77], [3.915, 1.758, 24.487], [3.726, 3.857, 15.105], [0.446, 4.947, 17.548], [2.16, 5.861, 24.915], [0.412, 3.011, 22.908], [9.163, 8.301, 24.856], [8.7, 6.797, 20.855], [7.048, 2.828, 20.018], [3.996, 3.363, 20.409], [5.668, 0.608, 24.91], [8.09, 2.553, 16.612], [5.581, 9.951, 17.292], [3.991, 1.195, 20.519], [7.594, 1.124, 20.85], [9.007, 9.715, 21.167], [0.41, 5.537, 23.1], [3.911, 7.011, 24.485], [0.232, 10.467, 20.153], [9.164, 9.669, 23.378], [7.386, 5.031, 20.646], [7.322, 8.298, 20.794], [10.006, 6.688, 17.35], [3.913, 4.393, 17.103], [8.163, 9.521, 16.956], [9.161, 5.859, 24.917], [0.412, 1.754, 24.488], [5.664, 9.672, 23.382], [6.358, 10.046, 21.188], [5.663, 5.864, 24.914], [2.172, 3.861, 21.138], [4.709, 2.948, 18.446], [2.805, 10.14, 18.921], [7.415, 0.286, 23.089], [5.662, 3.05, 24.862], [9.164, 3.046, 24.87], [2.162, 9.675, 23.378], [2.16, 8.302, 24.85], [0.412, 8.263, 22.898], [7.414, 7.008, 24.487], [0.412, 0.29, 23.092], [9.162, 4.418, 23.395], [7.422, 3.009, 22.909], [5.659, 8.304, 24.856], [2.243, 7.007, 21.017], [3.914, 8.263, 22.898], [4.229, 9.112, 20.591], [10.097, 8.606, 17.323], [7.31, 0.539, 18.793], [2.385, 5.989, 16.774], [6.761, 3.375, 17.978], [2.039, 3.388, 17.341], [7.418, 8.258, 22.9], [3.912, 5.536, 23.101], [3.712, 8.06, 15.804], [3.916, 0.289, 23.094], [5.663, 4.424, 23.392], [2.165, 3.049, 24.862], [5.794, 4.593, 16.796], [9.175, 4.279, 21.304], [7.554, 4.996, 18.746], [0.411, 7.01, 24.484], [5.508, 4.322, 21.295], [4.009, 6.982, 20.185], [9.162, 0.603, 24.908], [9.581, 1.587, 20.688], [7.415, 5.535, 23.101], [2.16, 4.422, 23.391], [3.915, 3.011, 22.905], [2.041, 10.154, 21.209], [5.99, 6.788, 20.78], [6.98, 8.53, 18.822], [10.399, 9.353, 13.978], [8.955, 2.452, 14.28], [2.316, 7.305, 15.886], [0.502, 5.365, 19.58], [0.125, 8.445, 19.458], [9.936, 4.162, 15.892], [9.28, 10.414, 13.935], [1.692, 7.082, 14.583], [3.686, 9.354, 17.3], [3.989, 7.908, 18.388], [2.61, 0.557, 16.741], [1.402, 1.707, 19.55], [9.342, 2.772, 15.783], [1.255, 10.096, 14.009], [7.728, 4.863, 14.155], [1.283, 1.624, 17.596], [0.061, 0.074, 18.131], [10.272, 3.243, 18.433], [3.377, 10.315, 20.357], [1.682, 8.412, 16.88], [9.586, 4.636, 12.383], [7.03, 9.781, 17.946], [3.804, 5.178, 19.233], [8.028, 4.853, 12.731], [10.47, 1.747, 16.089]]}, "structure_after_r2SCAN": {"cell_angstrom": [10.5, 10.5, 30.0], "elements": "O O O O O Si Si O Si Si Si Si O O O O O O Si O O O Si O Si Si O Si Si O O O O O O Si O O O O Si O O O O Si Si Si O O O Si Si Si O O O O O O O Si O O O Si O O Si Si O O Hf Hf O Hf Hf O Hf O O O O O Hf O O O O Hf O O Hf Hf Hf Hf Hf O Hf O O Hf Hf O O O O O O O O Hf O O Hf O Hf O O O O O Hf O O Hf O O O O O Hf O O O O Hf O Hf O O O Hf O O O O P O P O O O O O Ta O O O P O O Ta O O P O O P O P O", "tags": "1110001010101101001111000100110001011100111010110101001111011100011100002121211222111211111221211111222121112222222222212111111221222111211212221111111111111111111111111111", "positions_angstrom": [[7.639, 0.416, 9.99], [1.311, 7.828, 9.645], [10.382, 8.387, 12.511], [3.056, 2.138, 5.205], [9.836, 2.84, 7.497], [6.588, 8.017, 8.454], [9.401, 8.367, 11.182], [6.633, 6.939, 7.25], [2.806, 8.238, 9.25], [5.746, 5.693, 6.762], [5.584, 3.736, 11.311], [9.728, 3.36, 5.943], [9.816, 9.489, 10.101], [2.812, 1.638, 13.663], [7.892, 8.933, 8.3], [1.864, 0.466, 11.571], [4.562, 0.267, 6.372], [6.863, 2.815, 7.438], [6.22, 6.618, 11.334], [0.991, 3.051, 11.241], [7.192, 3.676, 11.846], [6.487, 7.331, 9.901], [1.737, 2.535, 6.038], [1.404, 1.349, 7.115], [3.181, 6.99, 6.618], [0.521, 6.437, 9.852], [0.522, 5.616, 8.447], [4.098, 9.515, 7.239], [8.902, 1.028, 13.132], [3.66, 9.621, 12.97], [2.936, 9.624, 8.39], [5.341, 8.984, 8.128], [10.031, 4.957, 6.068], [9.85, 1.167, 11.858], [1.696, 6.51, 6.216], [0.725, 1.501, 11.088], [3.625, 8.344, 10.616], [10.295, 8.26, 15.048], [3.284, 7.019, 8.252], [5.412, 4.876, 8.123], [2.473, 0.207, 13.05], [0.65, 1.38, 9.524], [5.317, 5.315, 11.085], [1.871, 3.975, 6.807], [4.432, 3.216, 12.326], [6.883, 3.196, 5.843], [0.792, 4.392, 12.088], [3.291, 3.228, 13.558], [3.531, 8.483, 6.116], [1.937, 4.146, 13.216], [0.426, 2.668, 5.083], [4.529, 8.892, 11.82], [5.512, 3.273, 8.238], [0.095, 1.511, 8.07], [9.564, 6.953, 10.404], [7.927, 8.88, 11.664], [1.167, 5.596, 11.071], [7.642, 6.107, 11.992], [6.562, 4.777, 5.713], [5.54, 10.028, 11.262], [7.394, 0.811, 12.619], [8.691, 10.068, 9.083], [9.449, 0.382, 7.972], [4.343, 6.039, 6.038], [8.344, 2.953, 5.235], [7.105, 10.292, 11.388], [5.528, 2.968, 9.853], [5.43, 7.639, 12.315], [0.892, 5.282, 6.908], [4.426, 1.811, 5.996], [4.299, 2.592, 7.419], [5.72, 2.302, 5.148], [7.722, 1.18, 24.218], [0.574, 2.876, 20.196], [2.469, 0.037, 24.637], [0.602, 6.501, 20.553], [4.221, 1.187, 24.217], [3.887, 3.661, 14.949], [0.717, 4.548, 17.375], [2.466, 5.29, 24.645], [0.718, 2.44, 22.638], [9.469, 7.73, 24.586], [9.015, 6.277, 20.6], [7.295, 2.319, 19.8], [4.284, 2.869, 20.189], [5.973, 0.036, 24.64], [8.345, 2.085, 16.45], [5.846, 9.488, 17.043], [4.298, 0.71, 20.277], [7.87, 0.632, 20.641], [9.3, 9.213, 20.912], [0.716, 4.965, 22.83], [4.216, 6.44, 24.215], [0.53, 10.015, 19.916], [9.469, 9.098, 23.108], [7.681, 4.538, 20.404], [7.652, 7.789, 20.519], [10.261, 6.278, 17.199], [4.163, 4.023, 16.963], [8.419, 9.109, 16.712], [9.466, 5.288, 24.648], [0.718, 1.183, 24.218], [5.97, 9.101, 23.112], [6.648, 9.501, 20.933], [5.968, 5.292, 24.644], [2.47, 3.371, 20.912], [4.939, 2.49, 18.229], [3.094, 9.68, 18.679], [7.721, -0.285, 22.82], [5.968, 2.478, 24.592], [9.47, 2.475, 24.6], [2.468, 9.104, 23.108], [2.465, 7.731, 24.581], [0.718, 7.691, 22.628], [7.719, 6.437, 24.217], [0.718, -0.282, 22.822], [9.468, 3.847, 23.125], [7.728, 2.438, 22.639], [5.965, 7.733, 24.587], [2.542, 6.528, 20.781], [4.219, 7.692, 22.628], [4.51, 8.635, 20.345], [10.341, 8.182, 17.142], [7.54, 0.055, 18.579], [2.578, 5.614, 16.564], [6.988, 2.884, 17.775], [2.31, 2.985, 17.15], [7.723, 7.687, 22.63], [4.218, 4.964, 22.832], [3.928, 7.623, 15.555], [4.222, -0.282, 22.824], [5.969, 3.852, 23.122], [2.47, 2.478, 24.592], [6.041, 4.106, 16.59], [9.454, 3.751, 21.05], [7.835, 4.484, 18.507], [0.717, 6.439, 24.214], [5.796, 3.835, 21.038], [4.312, 6.544, 19.973], [9.467, 0.032, 24.638], [9.852, 1.098, 20.436], [7.721, 4.964, 22.831], [2.466, 3.851, 23.121], [4.22, 2.44, 22.635], [2.341, 9.681, 20.96], [6.297, 6.305, 20.523], [7.267, 8.039, 18.548], [10.467, 9.137, 13.877], [9.154, 2.249, 14.131], [2.513, 6.916, 15.656], [0.798, 4.886, 19.391], [0.429, 8.004, 19.244], [10.118, 3.831, 15.768], [9.302, 10.154, 13.906], [1.859, 6.729, 14.364], [3.957, 8.901, 17.061], [4.26, 7.452, 18.14], [2.863, 0.15, 16.511], [1.712, 1.245, 19.316], [9.578, 2.426, 15.642], [1.285, 9.935, 13.909], [7.81, 4.717, 14.118], [1.541, 1.214, 17.364], [0.326, -0.344, 17.904], [10.555, 2.78, 18.213], [3.668, 9.844, 20.109], [1.908, 8.031, 16.647], [9.617, 4.533, 12.318], [7.287, 9.315, 17.706], [4.074, 4.747, 19.016], [8.072, 4.738, 12.694], [10.73, 1.413, 15.852]]}, "run_times": ["melt and quench of 2 cells with the learned potential PET-MAD, 64 runs (172 atoms): 2,113 to 5,304 s each on 4 vCPUs (AMD EPYC, Intel Xeon).", "r²SCAN relaxation, 128 runs (172 atoms): 117 to 1,075 s each on 16 vCPUs (AMD EPYC, Intel Xeon).", "HSE06 single point, 4 runs (172 atoms): 440 to 732 s each on 16 vCPUs (AMD EPYC, Intel Xeon)."]}